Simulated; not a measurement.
{"series": "Permittivity and gap: perovskite ATiO₃, as a (111) film at 0% biaxial strain", "what_changes": "A", "about": "These values are gathered from the members' own records, and the series may have further members that aren't given here. A pair of members is compared in the methods that have both. The methods disagree on it if two put it in opposite orders, each by more than any stated margin, and it's otherwise too close to tell if one is within that margin. Signs are counted likewise. A percentage is null where the mean size is within the margin. Agreement between methods doesn't show that they're right.", "quantities": [{"quantity": "1000 over the static permittivity normal to the film", "methods_and_checks": [{"for": ["Ba", "Pb"], "about": "DFT in VASP at 0 K, in small ordered cells, from structures that the learned potential PET-MAD proposed. Each functional has its own relaxations. A ferroelectric cell's permittivity is that of one frozen domain. So a dopant or strain that makes it more polar can lower it here, and yet raise it at room temperature, by bringing the Curie point nearer. No such permittivity has a check against measurements. Of the checks against measurements that bear on such cells, r²SCAN+rVV10 passed 2 and missed 3, as the members' records say."}, {"for": ["Ca"], "about": "DFT in VASP at 0 K, in small ordered cells, from structures that the learned potential PET-MAD proposed. Each functional has its own relaxations. A ferroelectric cell's permittivity is that of one frozen domain. So a dopant or strain that makes it more polar can lower it here, and yet raise it at room temperature, by bringing the Curie point nearer. No such permittivity has a check against measurements. Of the checks against measurements that bear on such cells, r²SCAN+rVV10 passed 2 and missed 3, as the members' records say. Undoped CaTiO₃'s permittivity in r²SCAN+rVV10 is about 290 to 590 along its axes, against a measured 170 at room temperature (quoted by Železný and others)."}, {"for": ["Sr"], "about": "DFT in VASP at 0 K, in small ordered cells, from structures that the learned potential PET-MAD proposed. Each functional has its own relaxations. A ferroelectric cell's permittivity is that of one frozen domain. So a dopant or strain that makes it more polar can lower it here, and yet raise it at room temperature, by bringing the Curie point nearer. No such permittivity has a check against measurements. Of the checks against measurements that bear on such cells, r²SCAN+rVV10 passed 2 and missed 3, as the members' records say. Undoped SrTiO₃ is slightly ferroelectric here in r²SCAN+rVV10 and PBEsol, but not in the LDA, so a change that undoes this can raise its permittivity. The real crystal isn't polar even when cold, because of its ions' quantum motion, which is left out here."}], "agreement": {"margin": 0.3, "all methods": {"on_each_pair's_order": {"agree": 3, "disagree": 3}}}}, {"quantity": "1000 over the mean static permittivity"}, {"quantity": "the permittivity between fields of ±1 MV/cm normal to the film", "methods_and_checks": ["DFT in VASP at 0 K, in small ordered cells, from structures that the learned potential PET-MAD proposed. Each functional has its own relaxations. Of the checks against measurements that bear on such cells, r²SCAN+rVV10 passed none and missed 1, as the members' records say."], "agreement": {"margin": 7.9, "all methods": {"on_each_pair's_order": {"agree": 3, "disagree": 3}}}}, {"quantity": "the gap, in eV", "methods_and_checks": ["DFT in VASP at 0 K, in small ordered cells, from structures that the learned potential PET-MAD proposed. Each functional has its own relaxations, but for the hybrids and any G₀W₀, which are on the r²SCAN+rVV10 structures. Of the checks against measurements that bear on such cells, HSE06 passed 1 and missed none, as the members' records say."], "agreement": {"margin": 0.02, "all methods": {"on_each_pair's_order": {"agree": 5, "disagree": 0, "too_close_to_tell": 1}}}}]}